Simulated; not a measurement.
{"compound": "W(C11H19N2)2(NtBu)Cl2", "formula": "C26H47Cl2N5W", "g_per_mol": 684.4, "ligands_with_charges_guessed_from_their_bond_lengths": {"C11H19N2": "CC(C)(C)c1cc(C(C)(C)C)[n-]n1, bound by 2 N in the start", "NtBu": "CC(C)(C)[N-2], bound by 1 N in the start", "Cl": "[Cl-], bound by 1 Cl in the start"}, "crystal": "This packing is hypothetical. The start is the measured structure of Mo(C11H19N2)2(NtBu)Cl2 (at 100 K, T. Arumuganathan et al., 2012, doi:10.1021/ic201308g; COD 4327736), with its Mo replaced by W. A real crystal of the compound, if there is one, may pack or join in another way, which would probably make it less volatile. Some of its sites were disordered, and only one of each was kept. As it's used here, it's in P2_1/c and is made of molecules, with 4 C26H47Cl2N5W in a primitive cell.", "method": "Plane-wave PAW DFT in VASP 6.6.1, at 520 eV, without spin–orbit coupling. rev-vdW-DF2 relaxed the crystal, with its cell and in its starting symmetry unless a mode at Γ proved clearly unstable, and the free molecule. r²SCAN-D4, r²SCAN+rVV10 and, in all but the dearest crystals, PBE0-D4 are single points on those structures. The compound is taken to stay this crystal and to evaporate whole: melting, other crystal forms, the loss of a ligand and decomposition weren't calculated, so a value doesn't show that it can be sublimed. Each molecule is in a cube that keeps it over 9 Å from its images, with a dipole correction. The crystal's k-mesh is 2×1×1 for its energies, in a primitive cell of 10.3×17.1×17.3 Å, and repeats over at least 10.5 Å for its relaxation. PBE0's exact exchange is cut off at 7 Å in both phases. No larger or smaller molecule was tried in the vapour. Its vibrations weren't calculated, so it has no vapour pressure, and the crystal's stability is untested.", "known_errors": ["In a check against measurements, rev-vdW-DF2 met our marks for enthalpies and temperatures, but missed our mark for changes between like compounds. They're mostly halides, carbonyls, cyclopentadienyls and β-diketonates, with no amide or alkoxide. Some vibrations, single points and gases' shapes were redone after its first scores.", "On 69 measured crystals the enthalpy's mean error was 13% in rev-vdW-DF2, 13% in r²SCAN-D4, 19% in r²SCAN+rVV10 and 11% in PBE0-D4, with biases of +8%, +3%, +17% and +3%. Part of that is the measurements', as two of one compound differ by 13% on average, in the 39 that have several. In rev-vdW-DF2 the change between 92 like pairs was off by 14 kJ/mol (81% of its mean size), with the right sign in 40 of the 53 changes of 10 kJ/mol or more.", "On 29, the kelvins at which a measured pressure is reached were off by 8%, 12%, 8% and 12%, in that order of methods, and the pressures by a mean 1.0, 1.6, 1.0 and 1.7 powers of ten. For the 16 metal-organics, hypothetical packings included, log10 of the calculated pressure over the measured one averaged +1.2, +1.9, +0.1 and +2.4, and 9 M(acac)3's entropies of sublimation were 12 to 20% too high, which r²SCAN+rVV10's high enthalpies offset.", "Hypothetical packings were off by 24% in 25 enthalpies and 15% in 6 temperatures, in rev-vdW-DF2. The worst temperature, ZrBr4's, was off by -44%.", "A second DFT program, our DFT code, repeated 44 early crystals' static energies on the same structures. It differed by a mean 1.5% in r²SCAN+rVV10, but was always lower in rev-vdW-DF2: by 4 to 7% for compounds with carbon, and by up to 18% for halides.", "In small crystals, 680 eV (six tested) or finer grids (five) moved the static energies by 0.6% at most. Another 3 Å on the least vacuum and the mesh's least repeat (eleven) moved them by up to 0.3%, or 2% in SbI3. A larger cell for the vibrations moved six crystals' entropies by up to 1.6%, and their lowest optical modes by up to 7%, but in 39 whose first cell had forces of over 0.04 eV/Å it moved the entropy by up to 6%, and in 17 of those a low mode by 10 to 58%. ", "For a random 30 early molecules of over 35 atoms, a longer search of the gas's shapes, from another seed, gained at most 0.6 kJ/mol (0.3% of the static energy). "], "spin": {"net_unpaired_electrons": "0", "about": "No other spin of the crystal's own molecule was calculated."}, "sublimation": [{"change": "W(C11H19N2)2(NtBu)Cl2, crystal → W(C11H19N2)2(NtBu)Cl2, gas", "static_energy_kJ_per_mol": {"rev-vdW-DF2": 166.6, "r²SCAN-D4": 146.7, "r²SCAN+rVV10": 171.7, "PBE0-D4": 142.3, "range": "29.4 kJ/mol, 19% of their mean size"}, "enthalpy_at_298_K_kJ_per_mol_guessed_as_2RT_less": {"rev-vdW-DF2": 161.7, "r²SCAN-D4": 141.7, "r²SCAN+rVV10": 166.7, "PBE0-D4": 137.4, "range": "29.3 kJ/mol, 19% of their mean size"}}], "parts_of_the_first_static_energy_kJ_per_mol": {"parting_the_rigid_molecules_in_rev-vdW-DF2": 176.4, "their_relaxing_in_the_gas_in_rev-vdW-DF2": -9.8, "the_D4_term_of_r²SCAN-D4": 102.7, "the_D4_term_of_PBE0-D4": 158.8}, "in_rev-vdW-DF2": {"mean_bonds_Å": {"relaxed_crystal": {"W–Cl": 2.42, "W–N": 2.031}, "gas": {"W–Cl": 2.401, "W–N": 2.033}}, "crystal": {"density_g_per_cm3": 1.502, "short_contacts_between_molecules_Å": {"C···H": 2.71, "H···H": 2.15, "Cl···H": 2.9}, "space_group": "P2_1/c", "hall_symbol": "-P 2ybc", "cell_Å_and_degrees": [10.283, 17.072, 17.308, 90.0, 95.18, 90.0], "fractional_sites": "W 0.0189 0.7823 0.6115; Cl 0.9130 0.8246 0.7288; Cl 0.0689 0.9135 0.5872; N 0.0866 0.7453 0.5299; N 0.8343 0.7989 0.5523; N 0.8374 0.7275 0.5860; N 0.1869 0.7732 0.6876; N 0.1261 0.7027 0.6877; C 0.6495 0.7390 0.5139; C 0.3320 0.6870 0.7360; C 0.7220 0.8084 0.5072; C 0.7256 0.6889 0.5645; C 0.3129 0.7661 0.7158; C 0.2130 0.6478 0.7160; C 0.1391 0.7787 0.4013; C 0.2710 0.6797 0.4840; C 0.0384 0.6481 0.4307; C 0.5553 0.8778 0.4190; C 0.7940 0.8879 0.3992; C 0.7056 0.9542 0.5134; C 0.5598 0.5826 0.5682; C 0.7983 0.5501 0.5735; C 0.7057 0.6180 0.6868; C 0.4434 0.8552 0.6399; C 0.3359 0.9063 0.7543; C 0.5278 0.8161 0.7754; C 0.2843 0.5231 0.7817; C 0.1827 0.5214 0.6448; C 0.0463 0.5523 0.7549; C 0.1337 0.7128 0.4615; C 0.6937 0.8817 0.4601; C 0.6974 0.6098 0.5977; C 0.4047 0.8352 0.7217; C 0.1812 0.5620 0.7243; H 0.5530 0.7265 0.4859; H 0.4209 0.6608 0.7631; H 0.0406 0.8010 0.3839; H 0.1799 0.7553 0.3493; H 0.2009 0.8273 0.4250; H 0.3356 0.7264 0.5091; H 0.3124 0.6559 0.4323; H 0.2673 0.6326 0.5271; H 0.0368 0.5999 0.4729; H 0.0681 0.6250 0.3755; H 0.9390 0.6720 0.4193; H 0.5439 0.8269 0.3799; H 0.5359 0.9312 0.3840; H 0.4807 0.8740 0.4608; H 0.8935 0.8941 0.4279; H 0.7732 0.9398 0.3623; H 0.7908 0.8355 0.3617; H 0.6330 0.9518 0.5563; H 0.8036 0.9580 0.5446; H 0.6885 0.0078 0.4784; H 0.5409 0.5243 0.5925; H 0.5483 0.5778 0.5044; H 0.4853 0.6232 0.5865; H 0.7898 0.5428 0.5100; H 0.7828 0.4928 0.6004; H 0.8985 0.5692 0.5919; H 0.7967 0.6468 0.7098; H 0.7003 0.5602 0.7144; H 0.6240 0.6540 0.7037; H 0.4972 0.8064 0.6159; H 0.5079 0.9069 0.6430; H 0.3563 0.8684 0.6001; H 0.2480 0.9230 0.7168; H 0.4040 0.9563 0.7587; H 0.3062 0.8939 0.8127; H 0.5028 0.8011 0.8342; H 0.5934 0.8672 0.7799; H 0.5837 0.7673 0.7531; H 0.3822 0.5252 0.7602; H 0.2578 0.4613 0.7896; H 0.2894 0.5522 0.8387; H 0.1110 0.5479 0.6013; H 0.1587 0.4588 0.6503; H 0.2802 0.5260 0.6231; H 0.0455 0.5776 0.8134; H 0.0217 0.4897 0.7583; H 0.9704 0.5819 0.7167"}, "gas": {"W(C11H19N2)2(NtBu)Cl2": {"search": "The learned potential OrbMol-v2 relaxed 40 shaken starts, with any groups turned, and no other isomer tried. DFT relaxed the shape that it has in the crystal's start, and the potential's lowest. They ended within 0.3 kJ/mol.", "ligand_atoms_at_bonding_distance": "W has 2 Cl and 5 N", "dipole_D": 5.58, "structure_Å": "W -0.014 -0.067 -0.419; Cl -1.514 -1.929 0.147; Cl -0.348 -0.527 -2.694; N 1.087 1.271 -0.691; N 1.486 -1.516 -0.364; N 1.295 -1.083 0.905; N -1.744 1.085 -0.420; N -1.274 1.086 0.847; C 2.449 -2.975 0.982; C -2.940 2.545 0.717; C 2.166 -2.677 -0.363; C 1.853 -1.966 1.762; C -2.756 1.960 -0.549; C -1.973 1.984 1.575; C 2.593 2.219 -2.298; C 1.226 3.678 -0.740; C 3.106 2.245 0.184; C 3.503 -4.530 -1.351; C 3.037 -2.450 -2.684; C 1.169 -4.060 -2.160; C 2.842 -2.677 3.940; C 1.917 -0.365 3.665; C 0.362 -2.360 3.689; C -2.471 2.733 -2.893; C -4.017 0.816 -2.356; C -4.626 3.159 -1.672; C -2.713 3.259 3.587; C -0.275 2.880 3.148; C -1.763 0.950 3.825; C 2.000 2.353 -0.883; C 2.474 -3.427 -1.634; C 1.750 -1.837 3.260; C -3.469 2.169 -1.861; C -1.684 2.265 3.029; H 3.017 -3.823 1.350; H -3.685 3.287 0.984; H 3.136 1.267 -2.398; H 3.290 3.049 -2.490; H 1.794 2.242 -3.054; H 0.429 3.738 -1.496; H 1.910 4.530 -0.877; H 0.767 3.750 0.257; H 2.677 2.331 1.194; H 3.843 3.050 0.044; H 3.621 1.275 0.106; H 4.442 -4.111 -0.954; H 3.735 -5.068 -2.282; H 3.116 -5.264 -0.627; H 2.309 -1.658 -2.914; H 3.264 -2.992 -3.616; H 3.965 -1.978 -2.323; H 0.750 -4.762 -1.422; H 0.410 -3.291 -2.365; H 1.370 -4.613 -3.092; H 2.766 -2.568 5.033; H 3.848 -2.354 3.630; H 2.733 -3.747 3.704; H 2.916 0.008 3.386; H 1.795 -0.252 4.754; H 1.169 0.267 3.169; H -0.444 -1.849 3.144; H 0.215 -2.210 4.772; H 0.272 -3.436 3.470; H -2.067 3.701 -2.557; H -2.977 2.888 -3.860; H -1.634 2.037 -3.051; H -3.204 0.089 -2.498; H -4.539 0.951 -3.317; H -4.729 0.393 -1.629; H -5.358 2.784 -0.939; H -5.149 3.306 -2.629; H -4.264 4.142 -1.330; H -2.680 4.219 3.048; H -2.496 3.458 4.647; H -3.735 2.856 3.519; H 0.485 2.225 2.696; H -0.012 3.034 4.207; H -0.233 3.854 2.636; H -2.775 0.521 3.767; H -1.518 1.129 4.884; H -1.062 0.206 3.426"}}}, "run_times": ["r²SCAN single point on a molecule, to choose its spin, in VASP (81 atoms): 83 s on 32 vCPUs (Intel Xeon).", "rev-vdW-DF2 relaxation of a crystal and its cell in VASP (324 atoms): 4,880 s on 32 vCPUs (AMD EPYC).", "single points on a crystal, up to r²SCAN+rVV10, in VASP (324 atoms): 1,556 s on 32 vCPUs (AMD EPYC).", "single points on a crystal, up to PBE0, in VASP (324 atoms): 5,335 s on 32 vCPUs (AMD EPYC).", "rev-vdW-DF2 single point on a molecule in its crystal's shape, in VASP (81 atoms): 144 s on 32 vCPUs (AMD EPYC).", "a search of a molecule's shapes, with the learned potential OrbMol-v2 (81 atoms): 391 s on 8 vCPUs (Intel Xeon).", "rev-vdW-DF2 relaxation of a molecule in VASP, 2 runs (81 atoms): 2,210 to 2,442 s each on 32 vCPUs (AMD EPYC).", "single points on a molecule, up to r²SCAN+rVV10, in VASP (81 atoms): 623 s on 32 vCPUs (Intel Xeon).", "single points on a molecule, up to PBE0, in VASP (81 atoms): 1,570 s on 32 vCPUs (AMD EPYC)."]}